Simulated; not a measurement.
{"formula": "Ag2SnTeSe2", "space_group": "Cmc2_1", "property": "self-trapping of a carrier as a small polaron", "of": {"carrier": "electron"}, "method": {"name": "r²SCAN+rVV10 supercell at one k-point, searched from several distortions in PBEsol, with the carrier's self-interaction avoided by taking its energy from an orbital of the distorted, neutral cell and its forces from a run with a twentieth of it, and corrected for the cell's size", "program": "VASP 6.6.1, with our DFT code for the permittivities, and pydefect 0.10.1 for the correction", "known_error": "In 34 cases in oxides and halides, of which only three were free holes, it agreed with measurement on whether a carrier traps itself."}, "notes": ["A starting distortion around a single atom was calculated for Sn and Ag, and for no other element.", "The values leave out spin–orbit coupling.", "The remaining notes are on the crystal's structure and ground state.", "The ground state's two gaps alone don't show whether spin–orbit coupling has inverted the bands.", "r²SCAN+rVV10 puts Cu's and Ag's filled d levels too high, so such a compound's gap is typically 0.6 to 1.1 eV too narrow, and can close."], "structure": {"cell": {"a": 12.781, "b": 7.557, "c": 7.246}, "sites": [["Ag", "8b", 0.1724, 0.1549, 0], ["Sn", "4a", 0, 0.3161, 0.4534], ["Te", "4a", 0, 0.3271, 0.8446], ["Se", "8b", 0.1682, 0.1672, 0.3611]], "relaxed_in": "r²SCAN+rVV10", "starting_structure": "a calculated one from the Alexandria database"}, "values": {"trapping_energy_eV": 0.0}, "ground_state": {"method": "r²SCAN+rVV10", "program": "our DFT code", "energy_above_hull_meV_per_atom": 61, "magnetic_order": "none"}, "notes_on_the_results": {"notes": ["The supercell has 48 atoms, and its images lie 10.5 Å apart. In that cell, at one mean-value k-point, away from Γ, VASP relaxed two starting distortions with PBEsol, in which none bound the electron, and then the likeliest that hadn't stayed localised with r²SCAN+rVV10. In r²SCAN+rVV10, at that k-point, the undistorted cell's lowest empty orbital is 34% on Sn, 28% on Se, 25% on Te and 14% on Ag, counting only what lies within spheres about the atoms, which would miss much of it if it is s-like. The electron's level is the energy of the lowest empty orbital of the distorted, neutral cell.", "A localised electron is only metastable, and costs 0.63 eV more than a free one at the conduction-band bottom. So the trapping energy is given as 0. Its level lies 0.37 eV above that edge, and the distortion costs 0.26 eV.", "23% of its orbital is on one Sn, with 22% in all on two Te and 22% in all on two Se nearby. The Sn's 2 bonds to Se, of 2.52 Å, lengthen by 0.07 Å, and its 2 bonds to Te, of 2.80 to 2.84 Å, lengthen by between 0.10 and 0.14 Å.", "These energies already include pydefect's correction for the cell's small size, mostly for the ions' polarisation beyond it. It lowers the electron's energy by 0.04 eV and deepens its level by 0.08 eV, but those parts depend on the supercell, and only the totals belong to the crystal. The correction uses a high-frequency permittivity of 8.7 to 9.6 by axis, and a static permittivity of 10.7 to 12.9 by axis, from our DFT code's perturbation theory with r²SCAN. That functional gives this crystal a direct gap of only 0.27 eV, so the permittivity is a rough one, from a coarse k-mesh that avoids the points of high symmetry."]}, "run_times": {"this_property": ["Our DFT code, r²SCAN single point, 2 runs (12 atoms): 8 s (36 k-points) and 26 s (5×5×5 k-mesh) on 4 vCPUs.", "Our DFT code, r²SCAN single point with band energies, 3 runs (12 atoms, 72 k-points): from 17 s (bands at 4 k-points) to 1.8 min (bands at 76 k-points) on 4 vCPUs (Intel Xeon), summing to 2.4 min.", "Our DFT code, r²SCAN DFPT permittivity and Born charges with their ground state (12 atoms, 3×3×3 k-mesh): 4.0 min on 16 vCPUs (AMD EPYC).", "Our DFT code, r²SCAN DFPT Γ-point phonons with their ground state (12 atoms, 3×3×3 k-mesh): 17 min on 16 vCPUs (AMD EPYC).", "pydefect, finite-size charge corrections, 2 runs: 3 to 4 s each on 4 vCPUs (AMD EPYC)."]}}